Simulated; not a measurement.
{"formula": "Ce2Pd21Si6", "space_group": "Fm-3m", "property": "Bader charges", "method": {"name": "r²SCAN, with Bader's analysis of the density", "program": "our DFT code", "known_error": "In our tests on over 100 crystals, our DFT code's and VASP's mean charges of an element differed by 0.01 e in the median, and by about 0.3 e at most, in perchlorates, where our DFT code's match a calculation with all the electrons."}, "notes": ["Sites are numbered by element in the order of the structure's list, and are given only where an element's atoms differ by 0.05 e or more.", "A Bader charge is not an oxidation state: in a salt it's usually smaller, and in an alloy it also counts how the atoms share the space.", "Our own script averages the atoms' charges, and gives any maximum of the density on a bond between two like atoms of a non-metal or metalloid to those atoms.", "Electrons between the atoms, as in an electride, count as an atom's unless the density has a maximum there.", "The remaining notes are on the crystal's structure and ground state.", "r²SCAN leaves the 4f electron of trivalent Ce at the Fermi level, which can make an insulator a metal. A partly filled 4f shell has several states in r²SCAN, and a calculation can end in one that is up to 0.1 eV per atom above the lowest.", "r²SCAN can give a metal moments that are too large, or that the real one lacks, and can choose the wrong order."], "caution": "The crystal's structure or ground state is in some doubt; see the notes after the results.", "values": {"mean_charges_e": {"Ce": 1.63, "Pd": -0.43, "Si": 0.96}, "charges_of_unlike_sites_e": {"Pd1": 0.02, "Pd2": -0.41, "Pd3": -0.48}, "mean_basin_volumes_Å3": {"Ce": 18.8, "Pd": 17.1, "Si": 9.5}}, "structure": {"cell": {"a": 12.198}, "sites": [["Ce", "8c", 0.25, 0.25, 0.25], ["Pd", "4a", 0, 0, 0], ["Pd", "32f", 0.3851, 0.3851, 0.3851], ["Pd", "48h", 0, 0.1727, 0.1727], ["Si", "24e", 0.2631, 0, 0]], "relaxed_in": "r²SCAN", "starting_structure": "a calculated one from the Materials Project"}, "ground_state": {"method": "r²SCAN", "program": "our DFT code", "energy_above_hull_meV_per_atom": 0, "magnetic_order": "ferromagnetic", "kind_of_order_is_decided_in_this_method": false}, "notes_on_the_results": {"notes": ["The remaining notes are on the crystal's structure and ground state.", "The magnetic order is undecided, since the lowest states are too close to rank with confidence."]}, "run_times": {"this_property": ["Our DFT code, r²SCAN single point with Bader charges (29 atoms, 6×6×6 k-mesh, spin-polarised): 2.7 min on 16 vCPUs (Intel Xeon)."]}}